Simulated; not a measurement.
{"formula": "NaTlAc2Te4", "space_group": "P2/m", "property": "spin–orbit splittings at the band edges", "method": {"name": "r²SCAN with spin–orbit coupling", "program": "dft", "known_error": "In our tests on 11 semiconductors with no atom heavier than tellurium, r²SCAN's split-off energies were typically 5% under the measured ones (in Carrier and Wei, arXiv:cond-mat/0403409), while its gaps are usually too narrow, and its spin splittings have had only one test against measurement (Sakano et al., arXiv:1205.3005)."}, "notes": ["The bands, and so the gap, were made self-consistent with spin–orbit coupling, with no atom moved.", "The crystal has an inversion, which with time reversal keeps every level twofold, so no band's spins are split.", "Coordinates of k are in the reciprocal axes of the conventional cell.", "The remaining notes are on the crystal's structure and ground state.", "The gap in r²SCAN+rVV10 is typically 20 to 30% too narrow, by our tests."], "values": {"r²SCAN_gap_without_the_coupling_eV": 1.55, "r²SCAN_gap_with_the_coupling_eV": 1.47, "valence_top_at": "zone-boundary point k = (0, 0, 0.5)", "conduction_bottom_at": "zone-boundary point k = (0.5, 0.5, −0.5)", "valence_spin_splitting_meV": 0, "valence_spin_splitting_coefficient_α_eV_Å": 0, "conduction_spin_splitting_meV": 0, "conduction_spin_splitting_coefficient_α_eV_Å": 0}, "structure": {"cell": {"a": 8.284, "b": 4.775, "c": 8.227, "beta": 109.61}, "sites": [["Na", "1a", 0, 0, 0], ["Tl", "1e", 0.5, 0.5, 0], ["Ac", "1f", 0, 0.5, 0.5], ["Ac", "1g", 0.5, 0, 0.5], ["Te", "2m", 0.2438, 0, 0.7395], ["Te", "2n", 0.2492, 0.5, 0.257]], "relaxed_in": "r²SCAN+rVV10", "starting_structure": "a calculated one from the Alexandria database"}, "ground_state": {"method": "r²SCAN+rVV10", "program": "dft", "energy_above_hull_meV_per_atom": 21, "magnetic_order": "none"}, "notes_on_the_results": {"notes": ["Without the coupling, neither edge is a threefold level that lies clear of the other bands, so no split-off energy is given."]}, "run_times": {"this_property": ["r²SCAN single point, 2 runs (8 atoms): 19 s (32 k-points) and 41 s (120 k-points) on 4 vCPUs (Intel Xeon).", "r²SCAN single point with band energies (8 atoms, 32 k-points, bands at 89 k-points): 17 s on 16 vCPUs (Intel Xeon).", "r²SCAN single point with band energies (8 atoms, 32 k-points, bands at 42 k-points): 36 s on 4 vCPUs (Intel Xeon).", "r²SCAN+SOC single point with band energies (8 atoms, 32 k-points, with a search for the band edges over many further k-points): 8.7 min on 16 vCPUs (Intel Xeon).", "Together these used 2.5 vCPU-hours."]}}